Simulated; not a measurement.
{"series": "Loss of OEt from MCl2(OEt) as a radical, in the gas", "what_changes": "the central atom, M", "about": "These values are gathered from the members' own records, and the series may have further members that aren't given here. A pair of members is compared in the methods that have both. The methods disagree on it if two put it in opposite orders, each by more than any stated margin, and it's otherwise too close to tell if one is within that margin. Signs are counted likewise. A percentage is null where the mean size is within the margin. Agreement between methods doesn't show that they're right.", "quantities": [{"quantity": "the reaction's enthalpy at 298 K, in kJ/mol", "methods_and_checks": [{"for": ["ScCl2(OEt)", "YCl2(OEt)", "LaCl2(OEt)"], "about": "Single points, in Gaussian bases, on PBE0-D3(BJ) structures, with shared vibrational and spin–orbit terms. CCSD(T) is in a triple-zeta basis, with MP2's correction to quadruple zeta. A member may never have been made. The check that follows covers only the members that are marked as within it. On 30 measured transition metals' bond enthalpies (nearly all to F, Cl or methyl, and none of them to Zr or Hf), ωB97M-V is off by a mean of 18 kJ/mol (4.8%), and passes the marks that were set beforehand."}, {"for": ["BCl2(OEt)", "AlCl2(OEt)", "InCl2(OEt)", "PCl2(OEt)", "AsCl2(OEt)", "SbCl2(OEt)", "BiCl2(OEt)"], "about": "Single points, in Gaussian bases, on PBE0-D3(BJ) structures, with shared vibrational and spin–orbit terms. CCSD(T) is in a triple-zeta basis, with MP2's correction to quadruple zeta. A member may never have been made. The check that follows covers only the members that are marked as within it. On 36 measured main-group bond enthalpies (nearly all to H, halogens or alkyls, and none of them to Ga or In), ωB97M-V is off by a mean of 10 kJ/mol (3.1%), and passes the marks that were set beforehand."}], "members": [{"member": "ScCl2(OEt)", "note": "ωB97M-V's reaction energy is 30 kJ/mol below CCSD(T)'s 521 (both electronic), so the main value is unsure.", "ωB97M-V": 476.3, "PBE0-D3(BJ)": 468.1, "r²SCAN-D4": 471.9, "ωB97M(2)": 492.7, "CCSD(T)": 506.2}, {"member": "YCl2(OEt)", "ωB97M-V": 490.2, "PBE0-D3(BJ)": 468.9, "r²SCAN-D4": 468.5, "ωB97M(2)": 487.6, "CCSD(T)": 498.6}, {"member": "LaCl2(OEt)", "ωB97M-V": 492.8, "PBE0-D3(BJ)": 469.1, "r²SCAN-D4": 466.8, "ωB97M(2)": 489.4, "CCSD(T)": 490.8}, {"member": "BCl2(OEt)", "ωB97M-V": 570.3, "PBE0-D3(BJ)": 542.6, "r²SCAN-D4": 529.4, "ωB97M(2)": 572.6, "CCSD(T)": 570.9}, {"member": "AlCl2(OEt)", "ωB97M-V": 470.7, "PBE0-D3(BJ)": 440.0, "r²SCAN-D4": 440.0, "ωB97M(2)": 471.3, "CCSD(T)": 479.2}, {"member": "InCl2(OEt)", "ωB97M-V": 281.3, "PBE0-D3(BJ)": 262.3, "r²SCAN-D4": 260.5, "ωB97M(2)": 292.0, "CCSD(T)": 293.5}, {"member": "PCl2(OEt)", "ωB97M-V": 365.8, "PBE0-D3(BJ)": 342.8, "r²SCAN-D4": 337.1, "ωB97M(2)": 372.3, "CCSD(T)": 369.5}, {"member": "AsCl2(OEt)", "ωB97M-V": 304.4, "PBE0-D3(BJ)": 292.3, "r²SCAN-D4": 289.6, "ωB97M(2)": 319.1, "CCSD(T)": 315.1}, {"member": "SbCl2(OEt)", "ωB97M-V": 298.9, "PBE0-D3(BJ)": 287.0, "r²SCAN-D4": 286.2, "ωB97M(2)": 313.8, "CCSD(T)": 312.2}, {"member": "BiCl2(OEt)", "ωB97M-V": 246.5, "PBE0-D3(BJ)": 238.8, "r²SCAN-D4": 240.0, "ωB97M(2)": 263.1, "CCSD(T)": 263.2}], "agreement": {"margin": 4.0, "all methods": {"on_each_member's_sign": {"agree": 10, "disagree": 0}, "on_each_pair's_order": {"agree": 41, "disagree": 2, "too_close_to_tell": 2}}, "PBE0-D3(BJ) against ωB97M-V": {"on_each_member's_sign": {"agree": 10, "disagree": 0}, "on_each_pair's_order": {"agree": 42, "disagree": 0, "too_close_to_tell": 3}, "mean_difference": -18.5, "mean_absolute_difference_as_percent_of_the_mean_size": 4.6, "mean_absolute_difference_in_changes_between_members_as_percent_of_their_mean_size": 7.3}, "r²SCAN-D4 against ωB97M-V": {"on_each_member's_sign": {"agree": 10, "disagree": 0}, "on_each_pair's_order": {"agree": 41, "disagree": 1, "too_close_to_tell": 3}, "mean_difference": -20.7, "mean_absolute_difference_as_percent_of_the_mean_size": 5.2, "mean_absolute_difference_in_changes_between_members_as_percent_of_their_mean_size": 10.3}, "ωB97M(2) against ωB97M-V": {"on_each_member's_sign": {"agree": 10, "disagree": 0}, "on_each_pair's_order": {"agree": 42, "disagree": 1, "too_close_to_tell": 2}, "mean_difference": 7.67, "mean_absolute_difference_as_percent_of_the_mean_size": 2.2, "mean_absolute_difference_in_changes_between_members_as_percent_of_their_mean_size": 7.1}, "CCSD(T) against ωB97M-V": {"on_each_member's_sign": {"agree": 10, "disagree": 0}, "on_each_pair's_order": {"agree": 41, "disagree": 2, "too_close_to_tell": 2}, "mean_difference": 10.2, "mean_absolute_difference_as_percent_of_the_mean_size": 2.7, "mean_absolute_difference_in_changes_between_members_as_percent_of_their_mean_size": 7.7}}}, {"quantity": "the length of the bond that breaks, in Å", "methods_and_checks": ["Relaxed in PBE0-D3(BJ), in the DFT code. On 33 measured gas-phase bond lengths, PBE0-D3(BJ) is off by a mean of 0.009 Å (0.5%), and passes the marks that were set beforehand."], "members": [{"member": "ScCl2(OEt)", "PBE0-D3(BJ)": 1.816}, {"member": "YCl2(OEt)", "PBE0-D3(BJ)": 1.968}, {"member": "LaCl2(OEt)", "PBE0-D3(BJ)": 2.073}, {"member": "BCl2(OEt)", "PBE0-D3(BJ)": 1.33}, {"member": "AlCl2(OEt)", "PBE0-D3(BJ)": 1.665}, {"member": "InCl2(OEt)", "PBE0-D3(BJ)": 1.961}, {"member": "PCl2(OEt)", "PBE0-D3(BJ)": 1.588}, {"member": "AsCl2(OEt)", "PBE0-D3(BJ)": 1.741}, {"member": "SbCl2(OEt)", "PBE0-D3(BJ)": 1.923}, {"member": "BiCl2(OEt)", "PBE0-D3(BJ)": 2.026}]}]}